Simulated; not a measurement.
{"formula": "Y2InSn3", "space_group": "Cmmm", "property": "orbital make-up of the electronic states", "method": {"name": "r²SCAN, with Löwdin's projections of the states", "program": "our DFT code", "known_error": "In our tests on 61 crystals, our DFT code and VASP agreed within 0.05 eV on a centre and 1 point on a share nine times in ten, but another choice of orbitals often changes a share by 10 to 60% of itself, and typically moves a centre by 0.1 eV, or by 0.3 for an early metal's d and 0.7 for a metal's p."}, "notes": ["Our DFT code projects the states on free atoms' orbitals, made orthogonal by Löwdin's method, and our own script averages over energy, so counts and shares are approximate.", "A shell's centre is the mean energy of the middle 80% of its filled states, over all its element's atoms, and its marks are the means around their 10% and 90% points. Its count includes its share of the bonds, so a formally empty shell has one too.", "Energies are from the Fermi level, and states are counted down to −17 eV. A shell may have gaps between its marks, so its centre is a mean and needn't be a level. Weight in a distant band can pull a mark far out, and the centre too.", "Densities of states are of both spins, and are converged to about 5%, except beside narrow peaks and in dips. Those at the Fermi level are averaged over about 0.1 eV, so beside a steep edge they take in its tail.", "The rest of the states lies in shells that aren't named, such as most elements' outer s, or in no orbital, as between the atoms. Most metals' empty p shells aren't projected on, so their neighbours' counts and shares take in part of that weight.", "The d shell of Y is wide enough to take in part of the neighbours' states, so its weight in the filled states and at the Fermi level can be too high.", "These states are calculated without spin–orbit coupling, which would split In 5p and Sn 5p."], "values": {"filled_shells": {"Y 4d": {"electrons_per_atom": 2.3, "centre_eV": -2.25, "lower_mark_eV": -6.8, "upper_mark_eV": -0.4}, "In 5s": {"electrons_per_atom": 1.2, "centre_eV": -5.42, "lower_mark_eV": -8.8, "upper_mark_eV": -1.8}, "In 5p": {"electrons_per_atom": 1.9, "centre_eV": -3.32, "lower_mark_eV": -8.5, "upper_mark_eV": -0.5}, "Sn 5s": {"electrons_per_atom": 1.4, "centre_eV": -7.28, "lower_mark_eV": -9.4, "upper_mark_eV": -3.0}, "Sn 5p": {"electrons_per_atom": 2.7, "centre_eV": -2.67, "lower_mark_eV": -6.5, "upper_mark_eV": -0.7}}, "states_at_the_fermi_level_per_eV_per_atom": 0.42, "mean_states_per_eV_per_atom_in_ranges_from_the_fermi_level": {"−1.5 to 0 eV": 0.52, "−0.3 to 0 eV": 0.46, "0 to 0.3 eV": 0.43, "0 to 1.5 eV": 0.42}, "shares_at_the_fermi_level_percent": {"Y 4d": 39, "Sn 5p": 35, "In 5p": 15, "Sn 5s": 6, "In 5s": 2, "the rest": 4}, "states_at_the_fermi_level_per_eV_per_atom_of_its_element": {"Y 4d": 0.49, "In 5s": 0.048, "In 5p": 0.37, "Sn 5s": 0.051, "Sn 5p": 0.29}}, "structure": {"cell": {"a": 4.358, "b": 15.506, "c": 4.595}, "sites": [["Y", "4i", 0, 0.3515, 0], ["In", "2c", 0.5, 0, 0.5], ["Sn", "2a", 0, 0, 0], ["Sn", "4j", 0, 0.1801, 0.5]], "relaxed_in": "r²SCAN", "starting_structure": "a calculated one from the Alexandria database"}, "ground_state": {"method": "r²SCAN", "program": "our DFT code", "energy_above_hull_meV_per_atom": 19, "magnetic_order": "none"}, "notes_on_the_results": {"notes": ["Within 1.5 eV of the Fermi level the density of states, per eV and atom and averaged over about 0.1 eV, is highest (0.62) at the lower end of that range. Within 1.5 eV of the Fermi level it is lowest (0.36) at +1.20 eV."]}, "run_times": {"this_property": ["Our DFT code, r²SCAN single point with density of states (6 atoms, 648 k-points, 3,584-point k-mesh for the density of states): 26 s on 16 vCPUs (AMD EPYC)."]}}